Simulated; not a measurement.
{"formula": "BaTiO3", "space_group": "P4mm", "property": "point defect", "of": {"defect": "Ru on Ba's site"}, "method": {"name": "HSE06 supercell at one k-point, with the atoms relaxed from where r²SCAN left them after a search in PBEsol, and corrected for its size, with r²SCAN's changes of energy in a larger supercell of 130 atoms", "program": "VASP 6.6.1, with our DFT code for the band gap and the permittivities, and pydefect 0.10.1 for the correction", "known_error": "Twelve levels of V to Ni in five semiconductors, none an oxide or halide, lay 0.2 eV too near the valence band on average and up to 0.75; those tests had no larger supercell, no relaxation in the hybrid and no 4d or 5d guest. This method failed a later check on impurities of many sorts, though it would have passed without the cases in Ge. It missed 11 of 52 measured levels, and we allowed at most a fifth. With each missed one put at a band edge, it was off by 17% of the gap on average, and a guess of mid-gap by 24%. That leaves out 54 more, which it hadn't settled or hadn't been run for. Of the 33 in hosts other than Ge it missed 2, and was off by 9%, against that guess's 24%."}, "notes": ["Charges from +4 to −2 were calculated, in a supercell of 60 atoms whose images lie 9.8 Å apart. There, at one mean-value k-point, away from Γ, VASP relaxed 49 defect structures with PBEsol, and then, with r²SCAN, the best at each charge that the defect held. A relaxation stops, often at its first step in the second functional, once it is predicted to gain under 4 meV more in the first or 8 meV in the second, and that gain is counted. One that runs out of steps may have up to 50 meV left. The size correction (after Kumagai and Oba) uses a static permittivity taken as 21 to over 200 by axis. In our DFT code's perturbation theory with r²SCAN a polar vibration is imaginary, at 129i cm⁻¹, so the crystal has no static permittivity of its own, and that vibration is taken as real and very soft.", "Where Ru has a partly filled d or f shell, its levels are less sure, since its starting structures and spins come from semilocal functionals, and a hybrid too can misplace such a shell.", "In such a compound of Ti, HSE06's gap may be too wide as well as too narrow, and the levels' depths err with it.", "The remaining notes are on the crystal's structure and ground state.", "The gap in r²SCAN is typically 20 to 30% too narrow, by our tests."], "caution": "Some of these results are doubtful; see the notes after them.", "values": {"host_band_gap_eV": 3.35, "stable_charges": [4, 2, 1, 0, -1], "further_charges_may_be_stable": true, "transition_levels": [{"charges": "+4/+2", "above_valence_band_eV": 1.12, "below_conduction_band_eV": 2.23}, {"charges": "+2/+1", "above_valence_band_eV": 1.79, "below_conduction_band_eV": 1.56}, {"charges": "+1/0", "above_valence_band_eV": 2.22, "below_conduction_band_eV": 1.13}, {"charges": "0/-1", "above_valence_band_eV": 2.93, "below_conduction_band_eV": 0.42}]}, "structure": {"cell": {"a": 3.972, "c": 4.113}, "sites": [["Ba", "1a", 0, 0, 0], ["Ti", "1b", 0.5, 0.5, 0.4819], ["O", "1b", 0.5, 0.5, 0.0391], ["O", "2c", 0.5, 0, 0.5222]], "relaxed_in": "r²SCAN", "starting_structure": "a measured one from the Crystallography Open Database"}, "ground_state": {"method": "r²SCAN", "program": "our DFT code", "energy_above_hull_meV_per_atom": 0, "magnetic_order": "none"}, "notes_on_the_results": {"notes": ["By its imaginary polar vibration the perfect crystal would distort at 0 K, and these numbers are for the undistorted form.", "VASP then relaxed the perfect cell and seven of the defect's structures in HSE06, on the same lattice. The perfect cell's atoms moved by up to 0.02 Å, which gained 0.09 eV, and the defect's structures were given the same moves beforehand. The valence-band top is the perfect cell's highest level, moved by r²SCAN's step from its k-point to the true top. The gap of 3.35 eV is HSE06's by our DFT code on r²SCAN's structure, plus the 0.04 eV by which relaxing widened it at the cell's k-point.", "With r²SCAN, VASP also relaxed the states that are stable or nearly so in a larger supercell, of 130 atoms whose images lie 12.6 Å apart, and corrected them likewise. That changed their energies by +0.16 eV at +4, −0.10 eV at +3, −0.12 eV at +2, 0.00 eV at +1, +0.02 eV at 0, +0.02 eV at −1 and −0.11 eV at −2. HSE06 wasn't run in that cell, and its energies at those charges are given the same changes. A still larger cell might move a level by up to as much again, either way.", "As the Fermi level rises through the gap, the defect's charge goes from +4 to +2, then +1, then 0, then −1. (+4/+2) lies 1.12 eV above the valence-band top and 2.23 eV below the conduction-band bottom. It takes more than one electron at once (negative U), and there the charge +3 lies 0.34 eV higher. (+2/+1) lies 1.79 eV above the valence-band top and 1.56 eV below the conduction-band bottom. (+1/0) lies 2.22 eV above the valence-band top and 1.13 eV below the conduction-band bottom. (0/−1) lies 2.93 eV above the valence-band top and 0.42 eV below the conduction-band bottom.", "Counting from the valence-band top, the study from r²SCAN's energies, in HSE06's gap of 3.31 eV on r²SCAN's structure, has (+4/+2) at 1.28 eV; (+2/+1) at 1.94 eV; (+1/0) at 2.27 eV; (0/−1) at 2.96 eV; (−1/−2) at 3.17 eV.", "At a charge of 0, it has 5 O at 1.99 to 2.21 Å, where Ba had 12 O at 2.78 to 2.94 Å (of which 7 O are now 3.17 to 3.99 Å away), and lies 1.0 Å off the site. At a charge of −1, with one unpaired electron and 81% of the atoms' spin on one Ru, it has 4 O at 2.02 to 2.11 Å, where Ba had 12 O at 2.78 to 2.94 Å (of which 8 O are now 3.21 to 4.27 Å away), and lies 1.6 Å off the site. At a charge of +1, with one unpaired electron and 90% of the atoms' spin on one Ru, it has 5 O at 1.89 to 2.17 Å, where Ba had 12 O at 2.78 to 2.94 Å (of which 7 O are now 3.13 to 3.98 Å away), and lies 1.0 Å off the site. At a charge of +2, with four unpaired electrons and 77% of the atoms' spin on one Ru, it has 4 O at 1.93 Å, where Ba had 12 O at 2.78 to 2.94 Å (of which 8 O are now 3.13 to 3.91 Å away), and lies 1.2 Å off the site. At a charge of +4, it has 5 O at 1.60 to 1.91 Å, where Ba had 12 O at 2.78 to 2.94 Å (of which 7 O are now 3.11 to 3.86 Å away), and lies 1.1 Å off the site, and one O atom has moved 2.8 Å towards the defect's site.", "The defect's own relaxation in HSE06 gained 0.16 eV at +4, 0.11 eV at +3, 0.04 eV at +2, 0.06 eV at +1, 0.05 eV at 0, 0.03 eV at −1 and 0.04 eV at −2.", "The following capture's numbers are only for information, and aren't settled, since one of its two states isn't counted as stable. At a charge of +4 the defect can capture an electron from the conduction-band bottom, which frees 1.89 eV. The atoms then rearrange, by 14.3 amu^½ Å in mass-weighted distance, and give 1.37 eV to phonons, so the emission peaks at 0.52 eV. Of that relaxation, 0.30 eV is the correction for the cell's size, mostly for the ions' polarisation beyond it. The motion and its forces are only those within the cell. An atom moves by 1.5 Å or more, so that distance is too long if a like site lies nearer. By the forces that set off that motion, the phonons' mean energy is 69 meV, and so the Huang–Rhys factor is 20. That makes the band 0.72 eV wide at half its height in the cold, and 0.78 eV at 300 K. The two states' parabolas cross 0.05 eV up, which is the classical barrier to capture without light. Any error in HSE06's gap passes into these energies. This capture is at the level (+4/+3), 1.46 eV above the valence-band top and 1.89 eV below the conduction-band bottom. That isn't among the levels above, since the state at a charge of +3 misses being stable by 0.34 eV where it comes nearest. In that state, with one unpaired electron and 70% of the atoms' spin on one Ru, it has 5 O at 1.74 to 2.00 Å, where Ba had 12 O at 2.78 to 2.94 Å (of which 7 O are now 3.04 to 3.92 Å away), and lies 1.1 Å off the site, and one O atom has moved 1.2 Å towards the defect's site.", "No charge more positive than +4 was calculated, though it may reach one, so a level may be missing. Each charge's spin was chosen at a k-point that splits degenerate levels, and in PBEsol unless another came close there, so a higher one may be the true one. An electron that might trap itself beside it wasn't sought. Only the nearest neighbours are listed, so longer bonds may be left out.", "Another form of this crystal is 2 meV per atom lower, so this one may be unstable to a distortion that this supercell can't hold.", "The functionals r²SCAN, HSE06 and DD-RSH-CAM agree that this defect can turn positive (a donor level) or negative (an acceptor level), but not on its charges: in r²SCAN and DD-RSH-CAM it is stable at a charge of +4, +2, +1, 0, −1 and −2; in HSE06 at +4, +2, +1, 0 and −1. A level counts here however deep it is, and needn't dope the crystal. Further charges may be stable in each. Of the levels that can be compared, (+4/+2) differs most: r²SCAN, HSE06 and DD-RSH-CAM put it 39%, 33% and 28% of the way up their gaps, and differ by 11% of the gap. These results aren't independent: each hybrid starts from r²SCAN's structures and spins and tries no other charge, and r²SCAN takes HSE06's band edges.", "Across a series of dopants on Ba's site in this crystal, r²SCAN, HSE06 and DD-RSH-CAM mostly agree on the trend of the levels that all three give as values. Among 9 dopants, 15 pairs of those levels have the same charges and lie at least 5% of the gap apart in some functional, and all three put 12 of these pairs in the same order. That leaves out any level that one of them doesn't settle, on which they may agree less. On whether a dopant can turn positive, negative, both or neither anywhere in the gap, they agree for 7 of the 7 whose stable charges all three give."]}, "run_times": {"this_property": ["Our DFT code, r²SCAN single point (5 atoms, 128 k-points): 5 s on 4 vCPUs (AMD EPYC).", "Our DFT code, HSE06 single point (5 atoms, 128 k-points): 11 s on 16 vCPUs (AMD EPYC).", "Our DFT code, r²SCAN single point with band energies (5 atoms, 250 k-points, bands at 4 k-points): 5 s on 4 vCPUs (AMD EPYC).", "Our DFT code, r²SCAN DFPT Γ-point phonons, permittivity and Born charges with their ground state (5 atoms, 250 k-points, further k-points of its own for the field's response): 31 s on 4 vCPUs (Intel Xeon).", "pydefect, finite-size charge corrections, 66 runs: 2 to 7 s each on 4 vCPUs (AMD EPYC), summing to 3.0 min.", "Its runs, timed or not, include those on the perfect crystal, and the semilocal search for the defect's structures."]}}